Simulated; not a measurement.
{"formula": "LaScS2", "space_group": "R3m", "property": "orbital make-up of the electronic states", "method": {"name": "r²SCAN, with Löwdin's projections of the states", "program": "our DFT code", "known_error": "In our tests on 61 crystals, our DFT code and VASP agreed within 0.05 eV on a centre and 1 point on a share nine times in ten, but another choice of orbitals often changes a share by 10 to 60% of itself, and typically moves a centre by 0.1 eV, or by 0.3 for an early metal's d and 0.7 for a metal's p."}, "notes": ["Our DFT code projects the states on free atoms' orbitals, made orthogonal by Löwdin's method, and our own script averages over energy, so counts and shares are approximate.", "A shell's centre is the mean energy of the middle 80% of its filled states, over all its element's atoms, and its marks are the means around their 10% and 90% points. Its count includes its share of the bonds, so a formally empty shell has one too.", "Energies are from the Fermi level, and states are counted down to −12 eV, or −17 for La 5d, Sc 3d and S 3p. A shell may have gaps between its marks, so its centre is a mean and needn't be a level. Weight in a distant band can pull a mark far out, and the centre too.", "Densities of states are of both spins, and are converged to about 5%, except beside narrow peaks and in dips. Those at the Fermi level are averaged over about 0.1 eV, so beside a steep edge they take in its tail.", "The rest of the states lies in shells that aren't named, such as most elements' outer s, or in no orbital, as between the atoms. Most metals' empty p shells aren't projected on, so their neighbours' counts and shares take in part of that weight.", "The d shells of La and Sc are wide enough to take in part of the neighbours' states, so their weight in the filled states and at the Fermi level can be too high.", "The f shell of La is empty in the free atom, so its count is mixed in from other states, and its weight in the filled states and at the Fermi level depends much on the projection."], "values": {"filled_shells": {"La 5d": {"electrons_per_atom": 2.2, "centre_eV": null, "lower_mark_eV": null, "upper_mark_eV": -0.4}, "La 4f": {"electrons_per_atom": 0.2, "centre_eV": -2.86, "lower_mark_eV": -5.5, "upper_mark_eV": -0.3}, "Sc 3d": {"electrons_per_atom": 1.8, "centre_eV": -3.59, "lower_mark_eV": null, "upper_mark_eV": -0.5}, "S 3p": {"electrons_per_atom": 4.6, "centre_eV": -4.92, "lower_mark_eV": -6.2, "upper_mark_eV": -3.9}}, "states_at_the_fermi_level_per_eV_per_atom": 0.28, "mean_states_per_eV_per_atom_in_ranges_from_the_fermi_level": {"−1.5 to 0 eV": 0.33, "−0.3 to 0 eV": 0.21, "0 to 0.3 eV": 0.43, "0 to 1.5 eV": 0.99}, "shares_at_the_fermi_level_percent": {"Sc 3d": 41, "La 5d": 37, "La 4f": 9, "S 3p": 4, "the rest": 8}, "states_at_the_fermi_level_per_eV_per_atom_of_its_element": {"La 5d": 0.42, "La 4f": 0.1, "Sc 3d": 0.46, "S 3p": 0.025}}, "structure": {"cell": {"a": 3.829, "c": 20.493}, "sites": [["La", "3a", 0, 0, 0], ["Sc", "3a", 0, 0, 0.1763], ["S", "3a", 0, 0, 0.5747], ["S", "3a", 0, 0, 0.767]], "relaxed_in": "r²SCAN", "starting_structure": "a calculated one from the Alexandria database"}, "ground_state": {"method": "r²SCAN", "program": "our DFT code", "energy_above_hull_meV_per_atom": 88, "magnetic_order": "none"}, "notes_on_the_results": {"notes": ["Part of La 5d lies far down, among the s bands, which pull its lower mark down to −9.9 eV, and can pull its centre too, which comes out at −3.16 eV, so neither is given as a value.", "Part of Sc 3d lies far down, among the s bands, which pull its lower mark down to −9.1 eV, so that isn't given as a value.", "Within 1.5 eV of the Fermi level the density of states, per eV and atom and averaged over about 0.1 eV, is highest (2.25) at the upper end of that range. Within 1.5 eV of the Fermi level it is lowest (0.070) at the lower end of that range."]}, "run_times": {"this_property": ["Our DFT code, r²SCAN single point with density of states (4 atoms, 11×11×11 k-mesh, 20×20×20 k-mesh for the density of states): 26 s on 16 vCPUs (Intel Xeon)."]}}